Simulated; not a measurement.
{"formula": "Ca2NF", "space_group": "I4_1/amd", "property": "effective masses", "method": {"name": "r²SCAN without spin–orbit coupling or phonons, as the bare bands' conductivity masses, averaged over each edge's carriers at 300 K", "program": "The DFT code and BoltzTraP2 26.3.1", "known_error": "In our tests against HSE06 with spin–orbit coupling, r²SCAN's mean masses were 8% off for the electrons of 12 semiconductors and 13% off for the holes of nine, which were mostly too light."}, "notes": ["A carrier's mass is the harmonic mean over directions.", "The distance to the next band is the least at one k-point, among the states within 0.1 eV of the edge.", "Coordinates of k are in the reciprocal axes of the conventional cell.", "The remaining notes are on the crystal's structure and ground state.", "The gap in r²SCAN is typically 20 to 30% too narrow, by our tests."], "structure": {"origin_choice": 2, "cell": {"a": 4.878, "c": 10.276}, "sites": [["Ca", "8e", 0, 0.25, 0.1043], ["N", "4a", 0, 0.75, 0.125], ["F", "4b", 0, 0.25, 0.375]], "relaxed_in": "r²SCAN", "starting_structure": "a calculated one from the Alexandria database"}, "values": {"electron_mass_mₑ": 0.4, "electron_masses_by_direction_mₑ": {"in the ab plane": 0.47, "along c": 0.31}, "electron_density_of_states_mass_mₑ": 0.4, "effective_density_of_conduction_states_at_300_K_per_cm3": 6.4e+18, "conduction_bottom_at": "Γ", "distance_to_the_next_conduction_band_eV": 0.09, "hole_mass_mₑ": 1.2, "hole_masses_by_direction_mₑ": {"in the ab plane": 0.99, "along c": 1.8}, "hole_density_of_states_mass_mₑ": 1.8, "effective_density_of_valence_states_at_300_K_per_cm3": 6.1e+19, "valence_top_at": "zone-boundary point k = (0, 0, 1)", "distance_to_the_next_valence_band_eV": 0.0}, "ground_state": {"method": "r²SCAN", "program": "dft", "energy_above_hull_meV_per_atom": 0, "magnetic_order": "none"}, "notes_on_the_results": {"notes": ["Two bands meet at the valence top."]}, "run_times": {"this_property": ["r²SCAN single point with band energies, 4 runs (8 atoms, 75 k-points): from 6 s (bands at 21 k-points) to 11 s (bands at 122 k-points) on 4 vCPUs (AMD EPYC), summing to 34 s.", "r²SCAN single point with band energies, 2 runs (8 atoms, 75 k-points, bands at 320 k-points): 5 to 7 s each on 16 vCPUs (AMD EPYC).", "BoltzTraP2, band interpolation and Boltzmann transport (8 atoms, 7 bands, 255 irreducible k-points): 18 s on 4 vCPUs (AMD EPYC).", "Together these used 6.7 vCPU-minutes."]}}